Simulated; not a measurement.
{"formula": "NiPd7Cu4", "space_group": "P-1", "property": "Bader charges", "method": {"name": "r²SCAN, with Bader's analysis of the density", "program": "our DFT code", "known_error": "In our tests on over 100 crystals, our DFT code's and VASP's mean charges of an element differed by 0.01 e in the median, and by about 0.3 e at most, in perchlorates, where our DFT code's match a calculation with all the electrons."}, "notes": ["A Bader charge is not an oxidation state: in a salt it's usually smaller, and in an alloy it also counts how the atoms share the space.", "Our own script averages the atoms' charges, and gives any maximum of the density on a bond between two like atoms of a non-metal or metalloid to those atoms.", "Electrons between the atoms, as in an electride, count as an atom's unless the density has a maximum there.", "The remaining notes are on the crystal's structure and ground state.", "r²SCAN can give a metal moments that are too large, or that the real one lacks, and can choose the wrong order."], "values": {"mean_charges_e": {"Ni": 0.39, "Pd": -0.19, "Cu": 0.24}, "mean_basin_volumes_Å3": {"Ni": 11.1, "Pd": 15.3, "Cu": 11.3}}, "structure": {"cell": {"a": 4.678, "b": 5.329, "c": 7.082, "alpha": 76.74, "beta": 72.09, "gamma": 88.42}, "sites": [["Ni", "1a", 0, 0, 0], ["Pd", "1c", 0, 0.5, 0], ["Pd", "2i", 0.1625, 0.9208, 0.3347], ["Pd", "2i", 0.3273, 0.3324, 0.6633], ["Pd", "2i", 0.4884, 0.7522, 0.9973], ["Cu", "2i", 0.1678, 0.4166, 0.3337], ["Cu", "2i", 0.3373, 0.8318, 0.6633]], "relaxed_in": "r²SCAN", "starting_structure": "a calculated one from the Alexandria database"}, "ground_state": {"method": "r²SCAN", "program": "our DFT code", "energy_above_hull_meV_per_atom": 34, "magnetic_order": "ferromagnetic"}, "run_times": {"this_property": ["Our DFT code, r²SCAN single point with Bader charges (12 atoms, 704 k-points, spin-polarised): 3.1 min on 16 vCPUs (AMD EPYC)."]}}